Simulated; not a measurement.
{"formula": "C14H34N12O12S4", "space_group": "P-1", "property": "relaxed structure and formation energy", "method": {"name": "r²SCAN+rVV10", "program": "dft", "known_error": "On molecular and organic crystals with hydrogen in our tests, none with a Hubbard U, it put 14 formation energies 0.1 eV per atom below their measured enthalpies, and made volumes 5% too small, on average. Its competing phases and elements may have used any of our builds. Put on one zero, their energies agreed within 0.13 meV per atom in nine of ten, but about one magnetic run in fifty ended in another state."}, "notes": ["The hull is built from a list of measured and predicted phases of these elements, in the same method. Most of those were relaxed by a learned potential and then loosely by DFT, which in a few left the potential's cell as it was.", "The formation energy leaves out zero-point energy, which matters with so much hydrogen, and in our tests those of compounds rich in N–H bonds lay 0.06 to 0.19 eV per atom below their measured enthalpies.", "The cohesive energy is relative to free atoms, and not to free molecules.", "An organic compound can lie far above the hull and still keep, since its bonds change only over high barriers.", "The groups are judged by their atoms' distances, and leave out bonds to metals.", "A label such as C1 counts that element's sites, in the structure's order.", "The formation energy is relative to graphite, H₂ molecules, O₂ molecules, N₂ molecules and orthorhombic S₈.", "Our list of phases has no other structure of this formula, so none was compared.", "In a crystal of molecules, the gap in r²SCAN+rVV10 was typically 35 to 45% narrower than by G₀W₀ in our tests."], "values": {"formation_energy_eV_per_atom": -0.535, "energy_above_hull_meV_per_atom": 86, "cohesive_energy_eV_per_atom": 4.37, "band_gap_eV": 4.32, "gap_is_direct": true, "least_direct_gap_eV": 4.32, "density_g_per_cm3": 1.69, "volume_Å3_per_atom": 8.95, "magnetic_order": "none", "covalent_groups_of_non_metals_per_formula_unit": {"C10H10O12S4": 1, "CH6N3": 4}, "dimensions_of_bonding": 0, "is_polar": false, "nearest_neighbours_Å": {"H–N": 1.01, "C–H": 1.08, "C–N": 1.32, "C–C": 1.39, "O–S": 1.46}, "neighbours": {"C1 and C5": "3 C at 1.39 to 1.50 Å", "C2 and C6": "2 H at 1.09 Å (108 to 109° apart), 1 C at 1.50 Å and 1 S at 1.80 Å (C–C–S 112 to 113°)", "C3 and C7": "3 N at 1.32 to 1.35 Å", "C4": "1 H at 1.08 Å and 2 C at 1.39 Å (C–C–C 123°)", "H1, H3, H5 and H8": "1 N at 1.01 to 1.02 Å, facing 1 O at 2.01 to 2.12 Å (N–H···O 147 to 172°)", "H2, H4, H10, H12 and H17": "1 C at 1.08 to 1.09 Å", "H6, H7, H9, H11, H13, H14, H15 and H16": "1 N at 1.01 to 1.02 Å, facing 1 O at 1.83 to 1.98 Å (N–H···O 153 to 179°)", "O1, O2, O3, O4, O5 and O6": "1 S at 1.46 to 1.47 Å", "N1, N2, N3, N4, N5 and N6": "2 H at 1.01 to 1.02 Å (116 to 120° apart) and 1 C at 1.32 to 1.35 Å", "S1 and S2": "3 O at 1.46 to 1.47 Å and 1 C at 1.80 Å"}, "lowest_mixture_of_other_formulas": [{"formula": "NH4CH2O2N", "space_group": "Ibam", "share_of_atoms": 0.434, "formation_energy_eV_per_atom": -0.731, "structure_is_from": "the Materials Project"}, {"formula": "(NH4)2SO4", "space_group": "Pna2_1", "share_of_atoms": 0.296, "formation_energy_eV_per_atom": -0.92, "structure_is_from": "the Materials Project"}, {"formula": "C", "share_of_atoms": 0.145}, {"formula": "(NH4)2S5", "space_group": "P2_1/c", "share_of_atoms": 0.099, "formation_energy_eV_per_atom": -0.3, "structure_is_from": "the Materials Project"}, {"formula": "N2", "space_group": "P4_2/mnm", "share_of_atoms": 0.026, "formation_energy_eV_per_atom": -0.047, "structure_is_from": "the Materials Project"}], "energy_above_that_mixture_meV_per_atom": 86}, "structure": {"cell": {"a": 7.401, "b": 9.694, "c": 9.832, "alpha": 76.35, "beta": 82.81, "gamma": 87.52}, "sites": [["C", "2i", 0.0016, 0.3877, 0.1211], ["C", "2i", 0.0131, 0.2672, 0.2472], ["C", "2i", 0.0487, 0.7039, 0.2215], ["C", "2i", 0.1619, 0.448, 0.0455], ["C", "2i", 0.1643, 0.5591, 0.9262], ["C", "2i", 0.3439, 0.6173, 0.853], ["C", "2i", 0.4908, 0.1052, 0.6228], ["H", "2i", 0.0741, 0.4558, 0.6313], ["H", "2i", 0.105, 0.7385, 0.6737], ["H", "2i", 0.1028, 0.1676, 0.9177], ["H", "2i", 0.1354, 0.2743, 0.2966], ["H", "2i", 0.1601, 0.5419, 0.3559], ["H", "2i", 0.2255, 0.2933, 0.7911], ["H", "2i", 0.2058, 0.8323, 0.0658], ["H", "2i", 0.2182, 0.1152, 0.6059], ["H", "2i", 0.2332, 0.8843, 0.3913], ["H", "2i", 0.2892, 0.4059, 0.0826], ["H", "2i", 0.3265, 0.714, 0.1876], ["H", "2i", 0.3365, 0.729, 0.7993], ["H", "2i", 0.3397, 0.7407, 0.4967], ["H", "2i", 0.3513, 0.2449, 0.4837], ["H", "2i", 0.3532, 0.9637, 0.7827], ["H", "2i", 0.411, 0.0365, 0.2144], ["H", "2i", 0.4436, 0.606, 0.9279], ["O", "2i", 0.0182, 0.9911, 0.3355], ["O", "2i", 0.124, 0.9083, 0.8775], ["O", "2i", 0.2056, 0.0957, 0.1143], ["O", "2i", 0.3115, 0.5548, 0.6129], ["O", "2i", 0.382, 0.4081, 0.3341], ["O", "2i", 0.4533, 0.3766, 0.7873], ["N", "2i", 0.0436, 0.5996, 0.3399], ["N", "2i", 0.1049, 0.2439, 0.8274], ["N", "2i", 0.2067, 0.7595, 0.1583], ["N", "2i", 0.347, 0.84, 0.433], ["N", "2i", 0.3412, 0.1602, 0.5677], ["N", "2i", 0.4791, 0.9925, 0.7318], ["S", "2i", 0.0305, 0.0976, 0.2017], ["S", "2i", 0.4395, 0.5278, 0.7191]], "relaxed_in": "r²SCAN+rVV10", "before_relaxation": {"source": "a measured one from the Crystallography Open Database", "space_group": "P-1", "cell": {"a": 7.435, "b": 9.87, "c": 10.212, "alpha": 74.41, "beta": 82.63, "gamma": 87.02}, "sites": [["C", "2i", 0.0022, 0.3845, 0.117], ["C", "2i", 0.0148, 0.2608, 0.2405], ["C", "2i", 0.051, 0.6992, 0.2162], ["C", "2i", 0.162, 0.4438, 0.0415], ["C", "2i", 0.1634, 0.5581, 0.9259], ["C", "2i", 0.3437, 0.6156, 0.8521], ["C", "2i", 0.4951, 0.1087, 0.6305], ["H", "2i", 0.0568, 0.4433, 0.6266], ["H", "2i", 0.0924, 0.7375, 0.6915], ["H", "2i", 0.1016, 0.1738, 0.9013], ["H", "2i", 0.1242, 0.2701, 0.2832], ["H", "2i", 0.1498, 0.555, 0.3602], ["H", "2i", 0.207, 0.2839, 0.7874], ["H", "2i", 0.21, 0.8275, 0.0816], ["H", "2i", 0.2406, 0.1247, 0.6098], ["H", "2i", 0.2458, 0.8714, 0.3858], ["H", "2i", 0.2747, 0.4048, 0.0699], ["H", "2i", 0.31, 0.7182, 0.1843], ["H", "2i", 0.3289, 0.7177, 0.8097], ["H", "2i", 0.3353, 0.7647, 0.4972], ["H", "2i", 0.3549, 0.2329, 0.5002], ["H", "2i", 0.3768, 0.9616, 0.7759], ["H", "2i", 0.4189, 0.036, 0.2215], ["H", "2i", 0.4315, 0.6038, 0.9196], ["O", "2i", 0.0145, 0.9879, 0.3289], ["O", "2i", 0.1297, 0.9054, 0.8763], ["O", "2i", 0.1982, 0.0922, 0.1125], ["O", "2i", 0.3048, 0.5617, 0.6214], ["O", "2i", 0.3888, 0.4033, 0.3329], ["O", "2i", 0.4509, 0.3818, 0.7883], ["N", "2i", 0.0476, 0.5912, 0.3297], ["N", "2i", 0.1031, 0.2468, 0.8292], ["N", "2i", 0.2078, 0.7545, 0.1537], ["N", "2i", 0.3438, 0.8362, 0.4236], ["N", "2i", 0.3469, 0.1613, 0.5738], ["N", "2i", 0.483, 0.999, 0.7408], ["S", "2i", 0.0261, 0.0956, 0.1983], ["S", "2i", 0.4349, 0.532, 0.7219]]}}, "measured": ["Measured at 100 K: a = 7.435 Å, b = 9.870 Å, c = 10.212 Å, α = 74.41°, β = 82.63° and γ = 87.02° (Liu et al., Journal of the American Chemical Society, 2015; COD 4123552). The relaxed volume is 5.0% smaller. In the measured cell, the relaxed fractional coordinates put every atom but H within 0.15 Å of its measured place, and every H within 0.24 Å. A measured place of H is often rough, above all where it was found with X-rays, which hardly see H and put it too near the atom that it is bonded to."], "notes_on_the_results": {"notes": ["DFT reaches this structure both by itself and after a learned potential has taken the relaxation's first steps. No distortion of lower symmetry was looked for, except any that an order of spins or orbitals brings, so the crystal may be unstable against one.", "The strongest bonds, judged by their lengths, form separate C₁₀H₁₀O₁₂S₄ and CH₆N₃ groups, and the shortest contact between those is H–O at 1.83 Å. Between atoms other than H it is O–N at 2.84 Å.", "No moments survive from a start with parallel spins.", "The band gap is direct, at the zone-boundary point k = (0.5, 0, 0). Here k is in the reciprocal axes of the conventional cell."]}, "run_times": {"relaxation_and_ground_state": ["The learned potential PET-MAD, first guess at the structure, which DFT may not use (76 atoms): 77 s on 4 vCPUs (AMD EPYC).", "r²SCAN+rVV10 single point, 2 runs (76 atoms, 18 k-points, spin-polarised): 17 to 20 s each on 16 vCPUs (AMD EPYC).", "r²SCAN+rVV10 relaxation, 4 runs (76 atoms): from 13 s (18 k-points, 2 steps) to 45 s (18 k-points, 14 steps) on 16 vCPUs (AMD EPYC), summing to 1.7 min.", "r²SCAN+rVV10 single point with band energies, 2 runs (76 atoms, 18 k-points): 20 s (bands at 38 k-points) and 41 s (bands at 96 k-points) on 16 vCPUs (AMD EPYC).", "Together these used 59 vCPU-minutes."]}}